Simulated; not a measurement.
{"formula": "TlHCO2", "space_group": "Pnna", "property": "relaxed structure and formation energy", "method": {"name": "r²SCAN", "program": "our DFT code", "known_error": "On oxides and halides in our tests, it missed measured formation enthalpies by 0.07 eV per atom and volumes by 1% on average. Its competing phases and elements may have used any of our builds. Put on one zero, their energies agreed within 0.13 meV per atom in nine of ten, but about one magnetic run in fifty ended in another state."}, "notes": ["The values with spin–orbit coupling rest on a further run, with no atom moved. All the others leave it out. In our tests on six compounds, our DFT code and VASP differed by 0.01 eV per atom on average in the coupling's effect on the formation energy.", "The hull is built from a list of measured and predicted phases of these elements, in the same method. Most of those were relaxed by a learned potential and then loosely by DFT, which in a few left the potential's cell as it was.", "Without spin–orbit coupling, which lowers free atoms of Tl, Pb, Bi and Po, the cohesive energy is too high.", "The formation energy leaves out zero-point energy, which matters with so much hydrogen.", "An organic compound can lie far above the hull and still keep, since its bonds change only over high barriers.", "The formation energy is relative to hcp Tl, H₂ molecules, graphite and O₂ molecules.", "The gap in r²SCAN is typically 20 to 30% too narrow, by our tests.", "With spin–orbit coupling a gap in r²SCAN is usually too narrow, so it needn't be nearer the real one than the gap without."], "values": {"formation_energy_eV_per_atom": -0.944, "energy_above_hull_meV_per_atom": 106, "cohesive_energy_eV_per_atom": 4.49, "band_gap_eV": 3.71, "gap_is_direct": true, "least_direct_gap_eV": 3.71, "density_g_per_cm3": 5.32, "volume_Å3_per_atom": 15.57, "magnetic_order": "none", "formation_energy_with_spin_orbit_eV_per_atom": -0.909, "band_gap_with_spin_orbit_eV": 3.45, "least_direct_gap_with_spin_orbit_eV": 3.45, "dimensions_of_bonding": 3, "is_polar": false, "nearest_neighbours_Å": {"H–C": 1.11, "C–O": 1.26, "Tl–O": 2.59}, "neighbours": {"Tl": "4 O (2 at 2.59 and 2 at 2.76 Å) [TlO₄, all to one side, with angles of 71, 83, 85 and 145°]", "H": "1 C at 1.11 Å", "C": "1 H at 1.11 Å and 2 O at 1.26 Å (O–C–O 125°)", "O": "1 C at 1.26 Å and 2 Tl at 2.59 and 2.76 Å"}, "shortest_distances_of_other_pairs_Å": {"Tl–Tl": 3.97}, "lowest_mixture_of_other_formulas": [{"formula": "Tl2CO3", "space_group": "C2/m", "share_of_atoms": 0.6, "formation_energy_eV_per_atom": -1.226, "structure_is_from": "the Materials Project"}, {"formula": "H2O", "space_group": "Cmc2_1", "share_of_atoms": 0.3, "formation_energy_eV_per_atom": -1.045, "structure_is_from": "the Materials Project"}, {"formula": "C", "share_of_atoms": 0.1}], "energy_above_that_mixture_meV_per_atom": 106}, "structure": {"cell": {"a": 6.759, "b": 7.926, "c": 5.814}, "sites": [["Tl", "4c", 0.25, 0, 0.2364], ["H", "4d", 0.6659, 0.25, 0.25], ["C", "4d", 0.8296, 0.25, 0.25], ["O", "8e", 0.0842, 0.6702, 0.592]], "relaxed_in": "r²SCAN", "before_relaxation": {"source": "a calculated one from the Materials Project", "space_group": "Pna2_1", "cell": {"a": 7.144, "b": 6.073, "c": 8.06}, "sites": [["Tl", "4a", 0.0078, 0.0332, 0], ["H", "4a", 0.0641, 0.5074, 0.2521], ["C", "4a", 0.0917, 0.5007, 0.7533], ["O", "4a", 0.1686, 0.6648, 0.6832], ["O", "4a", 0.1784, 0.3442, 0.8248]]}}, "notes_on_the_results": {"notes": ["DFT reaches this structure both by itself and after a learned potential has taken the relaxation's first steps. No distortion of lower symmetry was looked for, except any that an order of spins or orbitals brings, so the crystal may be unstable against one.", "The crystal's relaxation began in space group Pna2_1 with 20 atoms in the primitive cell, and ended within 0.03 Å of the higher symmetry of space group Pnna.", "Through its 4 O, Tl shares edges with 2 Tl. That count leaves out C.", "No other structure of this formula was found to lie lower.", "The relaxed crystal is itself among the listed phases, one from the Materials Project, and the Materials Project or the COD lists a sample in that entry's space group, which needn't be the relaxed crystal's.", "No moments survive from a start with parallel spins.", "The band gap is direct, at Γ."]}, "run_times": {"relaxation_and_ground_state": ["Our DFT code, r²SCAN single point, 3 runs (20 atoms): from 13 s (24 k-points) to 25 s (36 k-points, spin-polarised) on 4 vCPUs (AMD EPYC), summing to 60 s.", "Our DFT code, r²SCAN relaxation, 2 runs (20 atoms): 11 s (120 k-points, 2 steps) and 14 s (36 k-points, 9 steps) on 16 vCPUs (AMD EPYC).", "Our DFT code, r²SCAN relaxation, 2 runs (20 atoms, 24 k-points): 21 s (7 steps) and 22 s (6 steps) on 4 vCPUs (AMD EPYC).", "Our DFT code, r²SCAN single point with band energies (20 atoms, 36 k-points, bands at 72 k-points): 11 s on 16 vCPUs (AMD EPYC).", "Our DFT code, r²SCAN single point with band energies (20 atoms, 36 k-points, bands at 5 k-points): 15 s on 4 vCPUs (AMD EPYC).", "Our DFT code, r²SCAN+SOC single point with band energies, 2 runs (20 atoms, 24 k-points): 17 s (with a search for the band edges over many further k-points) and 21 s (bands at 14 k-points) on 16 vCPUs (AMD EPYC).", "Together these used 28 vCPU-minutes."]}}